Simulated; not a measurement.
{"what": "One Ar atom of 35 eV hits a monolayer of MoS₂, along the normal, as an ion from a plasma would", "aimed_at": "a point 0.1 Å from the highest atom, which is S", "series": "Other records change one of the energy, the projectile, the angle, the aim and the surface.", "method": "Born–Oppenheimer dynamics on r²SCAN forces from plane-wave PAW DFT in VASP, at a cutoff of 400 eV, with the PAW files S_GW, Mo_sv_GW and Ar_GW, the Γ point, Gaussian smearing of 0.08 eV and no dipole correction. Our script moved the atoms by velocity Verlet, with a varying time step. The slab was relaxed in r²SCAN, to forces of 0.01 eV/Å, and starts at rest, with no thermal or zero-point motion. The Ar arrives as a neutral atom with 35 eV far from the surface, and stands for an ion that has been neutralised on its way in. Atoms over 7.1 Å to the side of the first contact have a weak friction, which takes up what would have spread sideways, unless the projectile has touched them or they're off their sites. Spin-polarised states are tried as atoms come loose. They're also tried every 70 steps while a bond is broken. If a trial's state is lower, and the atom or group that gains the moment is loose, that gets the difference back as motion, having been pulled back by too high a state. Otherwise the difference is lost. Whatever comes clear of the slab is taken out of the cell, and its energy is corrected for the rest of its way by calculating it and the slab apart. The run ends 60 fs after the last atom had 1 eV or was on its way out, or at a limit of time or steps. It goes on for up to 510 fs after the hardest collision while a halogen, or a projectile heavier than He, is driven in and most of the energy is potential, since it may then rebound. If a bond has changed, or the slab has gained or lost an atom, it's then relaxed with its back held, which is a sudden quench. Any fall to another spin state that VASP made by itself, between trials, counts in the total's error.", "surface": "The sheet has the bulk crystal's lattice, and hangs free. For this impact it was repeated sideways, to 2.25 times the area. The cell is Mo₃₆S₇₂, over 314 Å², and 3.1 Å thick.", "known_errors": "This is one trajectory, and no yield or mean. The first collision changes smoothly with the aim and the energy, but what leaves and what damage stays can change wholly with a shift of a few tenths of an Å, as a real surface's vibrations would bring. The surface is undamaged, where one under a plasma is soon disordered. The electrons stay in their ground state, so an ion's neutralisation energy and any heating of the electrons are left out. The usual cells' sizes and frictions were tested with the learned potential NEP89 and a ZBL repulsion, on 780 impacts of Ar at 25 to 75 eV on 13 surfaces, against cells of about 800 to 1,500 atoms, which for the amorphous ones were wider but no deeper. The projectile's fate was the same in 97%, and the energy that it kept differed by a mean 0.4% of the impact's. Where either cell lost an atom off its top, both lost as many in about 70%. The counts of broken bonds differed by 28% of their mean. The sheet has no substrate, which would stiffen it, and could catch or send back what passes through. This sort of impact hasn't been checked against measurements.", "depths": "Depths count down from the host's top, which is the highest atom of its own elements in the slab at rest, outside any loose molecule, and are negative above that. Bonds are judged by distance.", "first_atoms_near_the_line_of_flight_in_r²SCAN": [{"atom": "S", "depth_Å": 0.0, "off_the_line_by_Å": 0.1, "bonded_to": "3 Mo", "its_shortest_bond_Å": 2.4, "Bader_charge_e": -0.65}, {"atom": "Mo", "depth_Å": 1.56, "off_the_line_by_Å": 1.73, "bonded_to": "6 S", "its_shortest_bond_Å": 2.4, "Bader_charge_e": 1.29}, {"atom": "Mo", "depth_Å": 1.56, "off_the_line_by_Å": 1.87, "bonded_to": "6 S", "its_shortest_bond_Å": 2.4, "Bader_charge_e": 1.29}, {"atom": "Mo", "depth_Å": 1.56, "off_the_line_by_Å": 1.9, "bonded_to": "6 S", "its_shortest_bond_Å": 2.4, "Bader_charge_e": 1.29}], "the_hardest_collision": {"about": "The step with the greatest force on the projectile, before anything had left. Its potential energy counts from the slab at rest and the projectile far away, and is a single point in each method on r²SCAN's structures.", "fs": 22.7, "depth_Å": -1.16, "nearest_atom": "S", "distance_Å": 1.46, "r²SCAN_force_eV_per_Å": 44.2, "the_projectile's_kinetic_energy_eV": 9.32, "potential_energy_eV": {"r²SCAN": 16.91, "r²SCAN+rVV10": 16.73, "PBEsol": 16.15, "RPBE": 17.39}, "the_methods'_spread": "1.24 eV, which is 4% of the impact's energy"}, "afterwards": {"about": "The slab was relaxed in r²SCAN to forces of 0.03 eV/Å, which can leave a few tenths of an eV of strain. The lasting energy is that of this slab, and of each atom or group that was taken out, relaxed and at rest, over the untouched slab's and the free projectile's. The other methods' are single points on r²SCAN's structures. One k-point couples the damage to its periodic images, so each method's value includes +0.01 eV, by which a shifted 2×2 mesh changes r²SCAN's on the same structures. Places are given less the layer's own drift and ripples.", "lasting_energy_eV (negative is downhill)": {"r²SCAN": 5.81, "r²SCAN+rVV10": 6.04, "PBEsol": 6.39, "RPBE": 5.08}, "methods_on_its_sign": "they agree", "starting_places_with_no_like_atom_within_1_Å": "1 S", "the_furthest_moves_of_over_1_Å": ["S from -0.09 -0.03 0.00 to -0.09 -0.03 -3.18"]}, "starting_structure": {"about": "36 atoms at and beneath the first contact, relaxed in r²SCAN. All places are in Cartesian Å, with x and y from the aim, and z from the host's top. The line of flight crosses x = y = 0 at z = 0.00.", "cell": [[-19.039, 0.0, 0.0], [-9.52, -16.488, 0.0], [0.0, 0.0, 17.1]], "r²SCAN_gap_on_these_k-points_eV": 1.78, "atoms": ["S -0.09 -0.03 0.00", "S 3.08 -0.03 0.00", "S 1.49 2.71 0.00", "S 1.49 -2.78 0.00", "S -1.68 2.71 0.00", "S -1.68 -2.78 0.00", "S -3.27 -0.03 0.00", "S 4.67 2.71 0.00", "S 4.67 -2.78 0.00", "S -0.09 5.46 0.00", "S -0.09 -5.53 0.00", "S -4.85 2.71 0.00", "S -4.85 -2.78 0.00", "S 6.25 -0.03 0.00", "S 3.08 5.46 0.00", "Mo 1.49 0.88 -1.56", "Mo -0.09 -1.87 -1.56", "Mo -1.68 0.88 -1.56", "Mo 3.08 -1.87 -1.56", "Mo -0.09 3.63 -1.56", "Mo -3.27 -1.87 -1.56", "Mo 4.67 0.88 -1.56", "Mo 3.08 3.63 -1.56", "Mo 1.49 -4.61 -1.56", "Mo -3.27 3.63 -1.56", "Mo -1.68 -4.61 -1.56", "Mo -4.85 0.88 -1.56", "S -0.09 -0.03 -3.11", "S 3.08 -0.03 -3.11", "S 1.49 2.71 -3.11", "S 1.49 -2.78 -3.11", "S -1.68 2.71 -3.11", "S -1.68 -2.78 -3.11", "S -3.27 -0.03 -3.11", "S 4.67 2.71 -3.11", "S 4.67 -2.78 -3.11"]}, "run_times": ["r²SCAN relaxation in VASP (108 atoms): 1,553 s on 32 vCPUs (AMD EPYC).", "single points of a free atom or molecule in VASP, in several spin states (r²SCAN), 2 runs (1 atoms): 32 to 58 s each on 16 vCPUs (AMD EPYC, Intel Xeon).", "a leg of a r²SCAN trajectory in VASP, 6 runs (109 atoms): 1,776 to 10,853 s each on 32 vCPUs (AMD EPYC, Intel Xeon).", "single points in VASP (r²SCAN, r²SCAN+rVV10, PBEsol, RPBE), 3 runs (107 to 109 atoms): 845 to 1,215 s each on 32 vCPUs (AMD EPYC, Intel Xeon).", "single points of a free atom or molecule in VASP, in several spin states (r²SCAN, r²SCAN+rVV10, PBEsol, RPBE), 2 runs (1 atoms): 54 to 68 s each on 16 vCPUs (AMD EPYC).", "r²SCAN relaxation in VASP, after an impact (107 atoms): 9,242 s on 32 vCPUs (AMD EPYC).", "single point in VASP (r²SCAN), 2 runs (107 to 108 atoms): 936 to 1,267 s each on 32 vCPUs (AMD EPYC, Intel Xeon).", "r²SCAN single point in VASP, with Bader's charges by critic2 (108 atoms): 309 s on 32 vCPUs (AMD EPYC)."]}